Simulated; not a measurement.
{"formula": "La8RuRh2Pd", "space_group": "P2/m", "property": "relaxed structure and formation energy", "method": {"name": "r²SCAN", "program": "dft", "known_error": "On alloys and other crystals with few anions or none in our tests, it missed measured formation enthalpies by 0.05 eV per atom and volumes by 1.5% on average. Its competing phases and elements may have used any of our builds. Put on one zero, their energies agreed within 0.13 meV per atom in nine of ten, but about one magnetic run in fifty ended in another state."}, "notes": ["A learned potential took the relaxation's first steps, and DFT finished it. No distortion of lower symmetry was looked for, except any that an order of spins or orbitals brings, so the crystal may be unstable against one.", "The hull is built from a list of measured and predicted phases of these elements, in the same method. Most of those were relaxed by a learned potential and then loosely by DFT, which in a few left the potential's cell as it was.", "In our tests the cohesive energies of 22 transition metals missed by 0.4 eV per atom on average, and a compound carries its elements' errors in proportion.", "The states at the Fermi level are averaged over about 0.1 eV.", "A label such as La1 counts that element's sites, in the structure's order.", "Our list of phases has no other structure of this formula, so none was compared."], "values": {"formation_energy_eV_per_atom": -0.489, "energy_above_hull_meV_per_atom": 53, "cohesive_energy_eV_per_atom": 4.88, "band_gap_eV": 0.0, "states_at_fermi_level_per_eV_per_atom": 0.91, "unenhanced_sommerfeld_coefficient_mJ_per_K2_per_mol_of_atoms": 2.16, "density_g_per_cm3": 6.34, "volume_Å3_per_atom": 33.29, "magnetic_order": "none", "dimensions_of_bonding": 3, "is_polar": false, "nearest_neighbours_Å": {"La–Ru": 2.8, "La–Rh": 2.83, "La–Pd": 2.94}, "neighbours": {"La1": "2 Rh at 2.89 Å, 1 Ru at 2.93 Å and 9 La at 3.87 to 4.13 Å", "La2": "2 Rh at 2.83 Å, 1 Pd at 3.02 Å and 1 La at 3.69 Å", "La3": "1 Ru at 2.80 Å, 1 Pd at 2.94 Å, 1 Rh at 2.94 Å and 10 La at 3.82 to 4.28 Å", "Ru": "6 La (4 at 2.80 and 2 at 2.93 Å) [octahedron, angles 86 to 94°]", "Rh": "6 La (2 at 2.83, 2 at 2.89 and 2 at 2.94 Å) [octahedron, angles 82 to 97°]", "Pd": "6 La (4 at 2.94 and 2 at 3.02 Å) [octahedron, angles 81 to 99°]"}, "lowest_mixture_of_other_formulas": [{"formula": "La7Rh3", "space_group": "P6_3mc", "share_of_atoms": 0.556, "formation_energy_eV_per_atom": -0.572, "structure_is_from": "the Materials Project"}, {"formula": "La2Ru", "space_group": "Pnma", "share_of_atoms": 0.208, "formation_energy_eV_per_atom": -0.319, "structure_is_from": "OQMD"}, {"formula": "LaPd", "space_group": "Cmcm", "share_of_atoms": 0.167, "formation_energy_eV_per_atom": -0.844, "structure_is_from": "the Materials Project"}, {"formula": "La4Ru", "space_group": "I4_1/amd", "share_of_atoms": 0.069, "formation_energy_eV_per_atom": -0.244, "structure_is_from": "Alexandria"}], "energy_above_that_mixture_meV_per_atom": 53}, "structure": {"cell": {"a": 6.812, "b": 8.571, "c": 6.843, "beta": 90.18}, "sites": [["La", "2m", 0.2743, 0, 0.6712], ["La", "2n", 0.2828, 0.5, 0.6608], ["La", "4o", 0.2247, 0.2392, 0.1677], ["Ru", "1a", 0, 0, 0], ["Rh", "2l", 0.5, 0.2503, 0.5], ["Pd", "1b", 0, 0.5, 0]], "relaxed_in": "r²SCAN", "before_relaxation": {"source": "a calculated one from the Alexandria database", "space_group": "P2/m", "cell": {"a": 6.781, "b": 8.552, "c": 6.862, "beta": 90.12}, "sites": [["La", "2m", 0.2626, 0, 0.6684], ["La", "2n", 0.2723, 0.5, 0.659], ["La", "4o", 0.2354, 0.2392, 0.1653], ["Ru", "1a", 0, 0, 0], ["Rh", "2l", 0.5, 0.2499, 0.5], ["Pd", "1b", 0, 0.5, 0]]}}, "notes_on_the_results": {"notes": ["The formation energy is relative to double hcp La, hcp Ru, fcc Rh and fcc Pd (ferromagnetic in r²SCAN, unlike the real metal; the moments lower that metal by about 10 meV per Pd atom).", "No lower state came from starting with parallel or opposed spins."]}, "run_times": {"relaxation_and_ground_state": ["The learned potential PET-MAD, first guess at the structure, which DFT may not use (12 atoms): 17 s on 4 vCPUs (AMD EPYC).", "r²SCAN single point, 2 runs (12 atoms): 42 s (90 k-points, light settings) and 2.3 min (36 k-points, spin-polarised) on 4 vCPUs (Intel Xeon).", "r²SCAN single point, 19 runs (12 atoms): from 11 s to 35 s (both of those: 90 k-points, spin-polarised, light settings) on 16 vCPUs, summing to 6.2 min.", "r²SCAN relaxation (12 atoms, 96 k-points, 7 steps): 26 s on 16 vCPUs (AMD EPYC).", "r²SCAN single point with band energies (12 atoms, 108 k-points, bands at 186 k-points): 23 s on 16 vCPUs (AMD EPYC).", "Together these used 2.1 vCPU-hours."]}}